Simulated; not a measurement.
{"formula": "Ca2LaRuO6", "space_group": "P2_1/c", "property": "band gap", "method": {"name": "HSE06, without phonons or spin–orbit coupling", "program": "dft", "known_error": "In our one test on a magnet of a 4d or 5d metal HSE06's gap was about 2 eV wider than the measured one, and in 44 magnetic insulators of 3d metals it missed by 0.7 eV on average."}, "notes": ["Whether the gap is direct is judged in the zone of the magnetic cell, which is twice as large as the crystal's primitive cell and folds its bands.", "Excitations within a partly filled d shell can absorb light far below this gap.", "The remaining notes are on the crystal's structure and ground state.", "r²SCAN can choose the wrong magnetic order, or give one to a crystal that really has none."], "caution": "The crystal's structure or ground state is in some doubt; see the notes after the results.", "structure": {"cell": {"a": 5.597, "b": 5.959, "c": 9.906, "beta": 124.62}, "sites": [["Ca", "4e", 0.2504, 0.0525, 0.736], ["La", "2a", 0, 0, 0], ["Ru", "2d", 0.5, 0, 0.5], ["O", "4e", 0.1571, 0.0733, 0.2791], ["O", "4e", 0.2567, 0.6701, 0.0454], ["O", "4e", 0.4196, 0.228, 0.0834]], "relaxed_in": "r²SCAN", "starting_structure": "a guess, made by putting other elements into a known structure and scaling its cell"}, "values": {"band_gap_eV": 2.86, "gap_type": "direct", "least_direct_gap_eV": 2.86}, "ground_state": {"method": "r²SCAN", "program": "dft", "energy_above_hull_meV_per_atom": 83, "band_gap_eV": 1.55, "magnetic_order": "antiferromagnetic"}, "notes_on_the_results": {"notes": ["The remaining notes are on the crystal's structure and ground state.", "The crystal lies 83 meV per atom above another structure of this formula, one from the Materials Project in space group Pc.", "The ground state leaves out spin–orbit coupling, which is strong on Ru, and can change or remove the moments, and with them the order and any gap."]}, "run_times": {"this_property": ["HSE06 single point with band energies (40 atoms, 18 k-points, bands at 9 k-points, spin-polarised): 89 s on 32 vCPUs (Intel Xeon)."]}}